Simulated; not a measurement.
{"series": "Loss of OMe from MCp2(OMe)2 as a radical, in the gas", "what_changes": "the central atom, M", "about": "These values are gathered from the members' own records, and the series may have further members that aren't given here. A pair of members is compared in the methods that have both. The methods disagree on it if two put it in opposite orders, each by more than any stated margin, and it's otherwise too close to tell if one is within that margin. Signs are counted likewise. A percentage is null where the mean size is within the margin. Agreement between methods doesn't show that they're right.", "quantities": [{"quantity": "the reaction's enthalpy at 298 K, in kJ/mol", "methods_and_checks": ["Single points, in Gaussian bases, on PBE0-D3(BJ) structures, with shared vibrational and spin–orbit terms. CCSD(T) is in a triple-zeta basis, with MP2's correction to quadruple zeta. A member may never have been made. The check that follows covers only the members that are marked as within it. On 30 measured transition metals' bond enthalpies (nearly all to F, Cl or methyl, and none of them to Zr or Hf), ωB97M-V is off by a mean of 18 kJ/mol (4.8%), and passes the marks that were set beforehand."], "members": [{"member": "TiCp2(OMe)2", "note": "ωB97M-V's reaction energy is 42 kJ/mol below CCSD(T)'s 316 (both electronic), so the main value is unsure.", "ωB97M-V": 258.7, "PBE0-D3(BJ)": 257.2, "r²SCAN-D4": 285.5, "ωB97M(2)": 294.6, "CCSD(T)": 300.6}, {"member": "ZrCp2(OMe)2", "ωB97M-V": 386.3, "PBE0-D3(BJ)": 369.0, "r²SCAN-D4": 372.6, "ωB97M(2)": 393.3, "CCSD(T)": 395.2}, {"member": "HfCp2(OMe)2", "ωB97M-V": 414.2, "PBE0-D3(BJ)": 392.5, "r²SCAN-D4": 394.7, "ωB97M(2)": 419.4, "CCSD(T)": 427.1}], "agreement": {"margin": 4.0, "all methods": {"on_each_member's_sign": {"agree": 3, "disagree": 0}, "on_each_pair's_order": {"agree": 3, "disagree": 0}}, "PBE0-D3(BJ) against ωB97M-V": {"on_each_member's_sign": {"agree": 3, "disagree": 0}, "on_each_pair's_order": {"agree": 3, "disagree": 0}, "mean_difference": -13.5, "mean_absolute_difference_as_percent_of_the_mean_size": 3.8, "mean_absolute_difference_in_changes_between_members_as_percent_of_their_mean_size": 13.0}, "r²SCAN-D4 against ωB97M-V": {"on_each_member's_sign": {"agree": 3, "disagree": 0}, "on_each_pair's_order": {"agree": 3, "disagree": 0}, "mean_difference": -2.13, "mean_absolute_difference_as_percent_of_the_mean_size": 5.7, "mean_absolute_difference_in_changes_between_members_as_percent_of_their_mean_size": 29.8}, "ωB97M(2) against ωB97M-V": {"on_each_member's_sign": {"agree": 3, "disagree": 0}, "on_each_pair's_order": {"agree": 3, "disagree": 0}, "mean_difference": 16.0, "mean_absolute_difference_as_percent_of_the_mean_size": 4.5, "mean_absolute_difference_in_changes_between_members_as_percent_of_their_mean_size": 19.7}, "CCSD(T) against ωB97M-V": {"on_each_member's_sign": {"agree": 3, "disagree": 0}, "on_each_pair's_order": {"agree": 3, "disagree": 0}, "mean_difference": 21.2, "mean_absolute_difference_as_percent_of_the_mean_size": 6.0, "mean_absolute_difference_in_changes_between_members_as_percent_of_their_mean_size": 21.2}}}, {"quantity": "the length of the bond that breaks, in Å", "methods_and_checks": ["Relaxed in PBE0-D3(BJ), in the DFT code. On 33 measured gas-phase bond lengths, PBE0-D3(BJ) is off by a mean of 0.009 Å (0.5%), and passes the marks that were set beforehand."], "members": [{"member": "TiCp2(OMe)2", "PBE0-D3(BJ)": 1.861}, {"member": "ZrCp2(OMe)2", "PBE0-D3(BJ)": 1.948}, {"member": "HfCp2(OMe)2", "PBE0-D3(BJ)": 1.953}]}]}